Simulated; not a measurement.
{"formula": "BiZnF5", "space_group": "C2/c", "property": "electric field gradients and quadrupole couplings", "method": {"name": "r²SCAN", "program": "dft", "known_error": "In our tests on 74 crystals, 83 quadrupole couplings of various elements lay typically 10% from the measured ones, and within 25% four times in five, though small ones can be far off."}, "notes": ["The gradients are for atoms at rest. Vzz is the tensor's principal value of largest size. A coupling is the size of eQVzz/h, for the isotope's tabulated quadrupole moment Q (Stone, IAEA, INDC(NDS)-0833, 2021, and for Bi arXiv:2503.19488). A site's number counts its element's sites in the structure's order. The gradients are calculated with harder PAW data than usual, which can change the gradients at elements other than Bi by about a tenth.", "Spin–orbit coupling is left out, which can move the gradients at and beside Bi. In our tests it moved some heavy elements' by next to nothing, and Bi's in Bi₂Se₃ by over half.", "The remaining notes are on the crystal's structure and ground state.", "Without spin–orbit coupling, the gap in r²SCAN of a compound of Pb, Bi or Po can be far wider than the real one, as it is in PbTe and Bi₂Te₃.", "With spin–orbit coupling a gap in r²SCAN is usually too narrow, so it needn't be nearer the real one than the gap without."], "caution": "Some of these results are doubtful; see the notes after them.", "values": {"sites": {"Bi": {"Vzz_1e21_V_per_m2": -17.4, "asymmetry": 0.36, "Vzz_axis": "towards a neighbouring F", "isotope": "209Bi", "quadrupole_coupling_size_MHz": 177, "highest_NQR_line_MHz": 29.2}, "Zn": {"Vzz_1e21_V_per_m2": 4.84, "asymmetry": 0.88, "isotope": "67Zn", "quadrupole_coupling_size_MHz": 14.3, "highest_NQR_line_MHz": 3.86}, "F1": {"Vzz_1e21_V_per_m2": -7.57, "asymmetry": 0.55}, "F2": {"Vzz_1e21_V_per_m2": -6.87, "asymmetry": 0.7}, "F3": {"Vzz_1e21_V_per_m2": 10.8, "asymmetry": 0.02}}}, "structure": {"cell": {"a": 9.16, "b": 6.74, "c": 7.724, "beta": 114.88}, "sites": [["Bi", "4e", 0, 0.4465, 0.25], ["Zn", "4a", 0, 0, 0], ["F", "4e", 0, 0.0918, 0.25], ["F", "8f", 0.0033, 0.3071, 0.9582], ["F", "8f", 0.2357, 0.0091, 0.6194]], "relaxed_in": "r²SCAN", "starting_structure": "a calculated one from the Alexandria database"}, "ground_state": {"method": "r²SCAN", "program": "dft", "energy_above_hull_meV_per_atom": 61, "magnetic_order": "none"}, "notes_on_the_results": {"notes": ["By Löwdin's projections, Bi's p orbital along the axis of Vzz holds 0.40 electrons, and the two across it 0.40 each on average. These counts move charge from anions to cations, so they compare only between sites with like neighbours, and to about 0.03 electron. In our tests an imbalance of under 0.2 electron followed the gradient poorly.", "Where the asymmetry is near 1, Vzz's sign and axis say little.", "The remaining notes are on the crystal's structure and ground state.", "Learned potentials relaxed some other structures of this formula and put them higher, and DFT didn't calculate them, so one may still be lower."]}, "run_times": {"this_property": ["r²SCAN single point with electric field gradients (14 atoms, 192 k-points, 800 eV cutoff): 48 s on 4 vCPUs (AMD EPYC).", "r²SCAN single point (14 atoms, 192 k-points): 21 s on 4 vCPUs (AMD EPYC).", "Together these used 4.6 vCPU-minutes."]}}